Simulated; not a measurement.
{"formula": "Ti2FeNiRh2Al2", "space_group": "P-4m2", "property": "plasma frequency and Fermi velocity", "method": {"name": "r²SCAN", "program": "The DFT code and BoltzTraP2 26.3.1", "known_error": "In our tests on 28 metals, its plasma frequencies missed the measured ones by 13% in the median and were mostly too high, most of all in the magnets Fe and FeSn, at 1.7 and 2.6 times the measured."}, "notes": ["BoltzTraP2 interpolated the bands from 100 irreducible k-points. The sums over the Fermi surface are at 300 K, without spin–orbit coupling. The plasma frequency is Drude's, unscreened. All electrons are taken to have one mean free path λ, which isn't calculated. Correlations that make electrons heavier are left out.", "These are the figures of the magnetic order that is given, and can change much with that order.", "The remaining notes are on the crystal's structure and ground state.", "r²SCAN puts the magnetic metals Cr, Fe and Co too low in energy beside many of their compounds, so one that has been made can seem unstable, most of all where that element is among its competing phases.", "r²SCAN can give a metal moments that are too large, or that the real one lacks, and can choose the wrong order."], "structure": {"cell": {"a": 4.235, "c": 5.917}, "sites": [["Ti", "2g", 0, 0.5, 0.2452], ["Fe", "1a", 0, 0, 0], ["Ni", "1c", 0.5, 0.5, 0.5], ["Rh", "1b", 0.5, 0.5, 0], ["Rh", "1d", 0, 0, 0.5], ["Al", "2g", 0, 0.5, 0.7497]], "relaxed_in": "r²SCAN", "starting_structure": "a calculated one from the Open Quantum Materials Database"}, "values": {"plasma_frequency_eV": 3.53, "rms_fermi_velocity_1e5_m_per_s": 3.72, "resistivity_times_mean_free_path_1e-16_ohm_m2": 15.1, "lowest_plasma_frequency_eV": 2.84, "highest_plasma_frequency_eV": 3.83, "resistivity_times_mean_free_path_along_best_axis_1e-16_ohm_m2": 12.5, "resistivity_times_mean_free_path_along_worst_axis_1e-16_ohm_m2": 25.1}, "ground_state": {"method": "r²SCAN", "program": "dft", "energy_above_hull_meV_per_atom": 13, "magnetic_order": "antiferromagnetic"}, "notes_on_the_results": {"notes": ["The plasma frequency is 3.83 eV in the ab plane and 2.84 along c, with a root mean square of 3.53. On their own k-mesh, these sums have 0.46 states per eV and atom at the Fermi level.", "The resistivity times λ is 12.5 × 10⁻¹⁶ Ω m² in the ab plane and 25.1 along c, with a harmonic mean of 15.1."]}, "run_times": {"this_property": ["r²SCAN single point with band energies, 3 runs (16 atoms, 432 k-points, spin-polarised): from 34 s (bands at 46 k-points) to 1.9 min (bands at 320 k-points) on 16 vCPUs (AMD EPYC), summing to 3.2 min.", "BoltzTraP2, band interpolation and Boltzmann transport, 2 runs (16 atoms, 14 bands): 5 s (46 irreducible k-points) and 6 s (100 irreducible k-points) on 4 vCPUs (AMD EPYC).", "Together these used 51 vCPU-minutes."]}}